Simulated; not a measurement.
{"formula": "TiRh4Al3", "space_group": "P4/mmm", "property": "Bader charges", "method": {"name": "r²SCAN, with Bader's analysis of the density", "program": "our DFT code", "known_error": "In our tests on over 100 crystals, our DFT code's and VASP's mean charges of an element differed by 0.01 e in the median, and by about 0.3 e at most, in perchlorates, where our DFT code's match a calculation with all the electrons."}, "notes": ["Sites are numbered by element in the order of the structure's list, and are given only where an element's atoms differ by 0.05 e or more.", "A Bader charge is not an oxidation state: in a salt it's usually smaller, and in an alloy it also counts how the atoms share the space.", "Our own script averages the atoms' charges, and gives any maximum of the density on a bond between two like atoms of a non-metal or metalloid to those atoms.", "Electrons between the atoms, as in an electride, count as an atom's unless the density has a maximum there."], "structure": {"cell": {"a": 4.254, "c": 6.018}, "sites": [["Ti", "1a", 0, 0, 0], ["Rh", "4i", 0, 0.5, 0.2531], ["Al", "1b", 0, 0, 0.5], ["Al", "1c", 0.5, 0.5, 0], ["Al", "1d", 0.5, 0.5, 0.5]], "relaxed_in": "r²SCAN", "starting_structure": "a calculated one from the Alexandria database"}, "values": {"mean_charges_e": {"Ti": 1.53, "Rh": -1.87, "Al": 1.99}, "charges_of_unlike_sites_e": {"Al1": 1.98, "Al2": 1.93, "Al3": 2.05}, "mean_basin_volumes_Å3": {"Ti": 8.8, "Rh": 20.9, "Al": 5.5}}, "ground_state": {"method": "r²SCAN", "program": "our DFT code", "energy_above_hull_meV_per_atom": 11, "magnetic_order": "none"}, "run_times": {"this_property": ["Our DFT code, r²SCAN single point with Bader charges (8 atoms, 768 k-points): 17 s on 4 vCPUs (AMD EPYC)."]}}